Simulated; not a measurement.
{"formula": "Pd3Ag4", "space_group": "Immm", "property": "plasma frequency and Fermi velocity", "method": {"name": "r²SCAN", "program": "The DFT code and BoltzTraP2 26.3.1", "known_error": "In our tests on 28 metals, its plasma frequencies missed the measured ones by 13% in the median and were mostly too high, most of all in the magnets Fe and FeSn, at 1.7 and 2.6 times the measured."}, "notes": ["BoltzTraP2 interpolated the bands from 2452 irreducible k-points. The sums over the Fermi surface are at 300 K, without spin–orbit coupling. The plasma frequency is Drude's, unscreened. All electrons are taken to have one mean free path λ, which isn't calculated. Correlations that make electrons heavier are left out."], "structure": {"cell": {"a": 2.85, "b": 3.981, "c": 19.929}, "sites": [["Pd", "2a", 0, 0, 0], ["Pd", "4i", 0, 0, 0.1424], ["Ag", "4i", 0, 0, 0.2868], ["Ag", "4i", 0, 0, 0.429]], "relaxed_in": "r²SCAN", "starting_structure": "a calculated one from the Alexandria database"}, "values": {"plasma_frequency_eV": 6.15, "rms_fermi_velocity_1e5_m_per_s": 7.86, "resistivity_times_mean_free_path_1e-16_ohm_m2": 12.2, "lowest_plasma_frequency_eV": 5.27, "highest_plasma_frequency_eV": 6.82, "resistivity_times_mean_free_path_along_best_axis_1e-16_ohm_m2": 8.81, "resistivity_times_mean_free_path_along_worst_axis_1e-16_ohm_m2": 18.4}, "ground_state": {"method": "r²SCAN", "program": "dft", "energy_above_hull_meV_per_atom": 6, "magnetic_order": "none"}, "notes_on_the_results": {"notes": ["The plasma frequency is 6.82 eV along a, 6.26 along b and 5.27 along c, with a root mean square of 6.15. On their own k-mesh, these sums have 0.38 states per eV and atom at the Fermi level.", "The resistivity times λ is 8.81 × 10⁻¹⁶ Ω m² along a, 12.9 along b and 18.4 along c, with a harmonic mean of 12.2."]}, "run_times": {"this_property": ["r²SCAN single point with band energies (7 atoms, 392 k-points, bands at 130 k-points): 20 s on 4 vCPUs (AMD EPYC).", "r²SCAN single point with band energies, 8 runs (7 atoms, 392 k-points): from 11 s (bands at 320 k-points) to 15 s (bands at 818 k-points) on 16 vCPUs (AMD EPYC), summing to 98 s.", "BoltzTraP2, band interpolation and Boltzmann transport, 4 runs (7 atoms, 9 bands): from 15 s (130 irreducible k-points) to 52 s (2,452 irreducible k-points) on 4 vCPUs (AMD EPYC), summing to 1.7 min.", "Together these used 34 vCPU-minutes."]}}